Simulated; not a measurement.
{"series": "On β-ZrF₄(-111), BL₃ hands one L to one Zr atom, and leaves with one of the surface's halogen atoms", "what_changes": "the ligand L", "about": "These values are gathered from the members' own records, and the series may have further members that aren't given here. A pair of members is compared in the methods that have both. The methods disagree on it if two put it in opposite orders, each by more than any stated margin, and it's otherwise too close to tell if one is within that margin. Signs are counted likewise. A percentage is null where the mean size is within the margin. Agreement between methods doesn't show that they're right.", "quantities": [{"quantity": "the barrier from the lowest earlier minimum on the surface to the saddle, in eV", "methods_and_checks": ["A model of a step in thermal atomic layer etching. Materials and reagents are varied systematically, so this pair needn't be a known or workable etch. A star marks what is bound to the surface. Each gas is the one written molecule, though some would condense or form dimers, as those of Al and Ga do strongly. Plane-wave PAW DFT on slabs in the DFT code, with no zero-point terms. A learned potential proposed the structures, r²SCAN+rVV10 converged them, and any other method is a single point on those. This sort missed our check against the temperatures at which chlorosilanes begin to exchange Cl for F on fluoride powders, which tests only an order. Over 14 cases, the path's highest point over the free reagent in r²SCAN+rVV10 put 16 of 22 like pairs (73%) in the measured order, where the mark was 75% and chance gives 50%. No other reagent or sort of surface was tested. Si(CH₃)₄, which doesn't react, lay above SiCl₄ on 5 of the 5 fluorides that have both values, where the mark was 5 of 6. No single step's measured barrier was found. RPBE has no dispersion term, so can put a state that dispersion binds, as it does a large adsorbed molecule, far too high. The methods' agreement is therefore also counted without it. A search with twice the effort and another seed led DFT to a highest saddle or a product over 0.1 eV lower in 8 of 28 repeated cases (by up to 1.19 eV), and to another sort of outcome in 3. On bare oxides alone, it found a lower one in 4 of 7. "], "members": [{"member": "Br", "note": "F* + BBr₃ → Br* + BFBr₂. B goes to a terminal F of the same Zr atom.", "r²SCAN+rVV10": 0.45, "HSE06-D3(BJ)": 0.54, "rev-vdW-DF2": 0.47, "RPBE": 0.36, "ωB97M-V": 0.46}, {"member": "CH₃", "note": "F* + B(CH₃)₃ → CH₃* + BF(CH₃)₂. B goes to a terminal F of the same Zr atom. In r²SCAN+rVV10 this path's own products lie 0.3 eV above the saddle.", "r²SCAN+rVV10": 0.87, "HSE06-D3(BJ)": 0.98, "rev-vdW-DF2": 0.99, "RPBE": 1.3, "ωB97M-V": 0.91}, {"member": "Cl", "note": "F* + BCl₃ → Cl* + BFCl₂. B goes to a terminal F of the same Zr atom.", "HSE06-D3(BJ)": 0.52, "rev-vdW-DF2": 0.47, "RPBE": 0.36, "ωB97M-V": 0.46}]}, {"quantity": "the largest rise on the whole way from the reactants to the products, any desorption included, in eV", "methods_and_checks": ["A model of a step in thermal atomic layer etching. Materials and reagents are varied systematically, so this pair needn't be a known or workable etch. A star marks what is bound to the surface. Each gas is the one written molecule, though some would condense or form dimers, as those of Al and Ga do strongly. Plane-wave PAW DFT on slabs in the DFT code, with no zero-point terms. A learned potential proposed the structures, r²SCAN+rVV10 converged them, and any other method is a single point on those. This sort missed our check against the temperatures at which chlorosilanes begin to exchange Cl for F on fluoride powders, which tests only an order. Over 14 cases, the path's highest point over the free reagent in r²SCAN+rVV10 put 16 of 22 like pairs (73%) in the measured order, where the mark was 75% and chance gives 50%. No other reagent or sort of surface was tested. Si(CH₃)₄, which doesn't react, lay above SiCl₄ on 5 of the 5 fluorides that have both values, where the mark was 5 of 6. No single step's measured barrier was found. RPBE has no dispersion term, so can put a state that dispersion binds, as it does a large adsorbed molecule, far too high. The methods' agreement is therefore also counted without it. A search with twice the effort and another seed led DFT to a highest saddle or a product over 0.1 eV lower in 8 of 28 repeated cases (by up to 1.19 eV), and to another sort of outcome in 3. On bare oxides alone, it found a lower one in 4 of 7. "], "members": [{"member": "Br", "note": "F* + BBr₃ → Br* + BFBr₂. B goes to a terminal F of the same Zr atom.", "r²SCAN+rVV10": 0.5, "HSE06-D3(BJ)": 0.54, "rev-vdW-DF2": 0.47, "RPBE": 0.79, "ωB97M-V": 0.5}, {"member": "CH₃", "note": "F* + B(CH₃)₃ → CH₃* + BF(CH₃)₂. B goes to a terminal F of the same Zr atom. In r²SCAN+rVV10 this path's own products lie 0.3 eV above the saddle.", "r²SCAN+rVV10": 1.21, "HSE06-D3(BJ)": 1.19, "rev-vdW-DF2": 1.14, "RPBE": 1.57, "ωB97M-V": 1.2}, {"member": "Cl", "note": "F* + BCl₃ → Cl* + BFCl₂. B goes to a terminal F of the same Zr atom. ", "HSE06-D3(BJ)": 0.52, "rev-vdW-DF2": 0.47, "RPBE": 0.75, "ωB97M-V": 0.46}]}, {"quantity": "the saddle's energy from the gas, in eV", "methods_and_checks": ["A model of a step in thermal atomic layer etching. Materials and reagents are varied systematically, so this pair needn't be a known or workable etch. A star marks what is bound to the surface. Each gas is the one written molecule, though some would condense or form dimers, as those of Al and Ga do strongly. Plane-wave PAW DFT on slabs in the DFT code, with no zero-point terms. A learned potential proposed the structures, r²SCAN+rVV10 converged them, and any other method is a single point on those. This sort missed our check against the temperatures at which chlorosilanes begin to exchange Cl for F on fluoride powders, which tests only an order. Over 14 cases, the path's highest point over the free reagent in r²SCAN+rVV10 put 16 of 22 like pairs (73%) in the measured order, where the mark was 75% and chance gives 50%. No other reagent or sort of surface was tested. Si(CH₃)₄, which doesn't react, lay above SiCl₄ on 5 of the 5 fluorides that have both values, where the mark was 5 of 6. No single step's measured barrier was found. RPBE has no dispersion term, so can put a state that dispersion binds, as it does a large adsorbed molecule, far too high. The methods' agreement is therefore also counted without it. A search with twice the effort and another seed led DFT to a highest saddle or a product over 0.1 eV lower in 8 of 28 repeated cases (by up to 1.19 eV), and to another sort of outcome in 3. On bare oxides alone, it found a lower one in 4 of 7. "], "members": [{"member": "Br", "note": "F* + BBr₃ → Br* + BFBr₂. B goes to a terminal F of the same Zr atom.", "r²SCAN+rVV10": -0.11, "HSE06-D3(BJ)": -0.09, "rev-vdW-DF2": 0.07, "RPBE": 0.79, "ωB97M-V": -0.11}, {"member": "CH₃", "note": "F* + B(CH₃)₃ → CH₃* + BF(CH₃)₂. B goes to a terminal F of the same Zr atom. In r²SCAN+rVV10 this path's own products lie 0.3 eV above the saddle.", "r²SCAN+rVV10": 0.52, "HSE06-D3(BJ)": 0.63, "rev-vdW-DF2": 0.73, "RPBE": 1.57, "ωB97M-V": 0.55}, {"member": "Cl", "note": "F* + BCl₃ → Cl* + BFCl₂. B goes to a terminal F of the same Zr atom.", "r²SCAN+rVV10": -0.09, "HSE06-D3(BJ)": -0.02, "rev-vdW-DF2": 0.08, "RPBE": 0.75, "ωB97M-V": -0.08}], "agreement": {"margin": 0.03, "all methods but RPBE": {"on_each_member's_sign": {"agree": 1, "disagree": 2}, "on_each_pair's_order": {"agree": 2, "disagree": 0, "too_close_to_tell": 1}}, "all methods": {"on_each_member's_sign": {"agree": 1, "disagree": 2}, "on_each_pair's_order": {"agree": 2, "disagree": 1}}, "HSE06-D3(BJ) against r²SCAN+rVV10": {"on_each_member's_sign": {"agree": 2, "disagree": 0, "too_close_to_tell": 1}, "on_each_pair's_order": {"agree": 2, "disagree": 0, "too_close_to_tell": 1}, "mean_difference": 0.0667, "mean_absolute_difference_as_percent_of_the_mean_size": 27.8, "mean_absolute_difference_in_changes_between_members_as_percent_of_their_mean_size": 14.3}, "rev-vdW-DF2 against r²SCAN+rVV10": {"on_each_member's_sign": {"agree": 1, "disagree": 2}, "on_each_pair's_order": {"agree": 2, "disagree": 0, "too_close_to_tell": 1}, "mean_difference": 0.187, "mean_absolute_difference_as_percent_of_the_mean_size": 77.8, "mean_absolute_difference_in_changes_between_members_as_percent_of_their_mean_size": 6.3}, "ωB97M-V against r²SCAN+rVV10": {"on_each_member's_sign": {"agree": 3, "disagree": 0}, "on_each_pair's_order": {"agree": 2, "disagree": 0, "too_close_to_tell": 1}, "mean_difference": 0.0133, "mean_absolute_difference_as_percent_of_the_mean_size": 5.6, "mean_absolute_difference_in_changes_between_members_as_percent_of_their_mean_size": 4.8}, "RPBE against r²SCAN+rVV10": {"on_each_member's_sign": {"agree": 1, "disagree": 2}, "on_each_pair's_order": {"agree": 2, "disagree": 0, "too_close_to_tell": 1}, "mean_difference": 0.93, "mean_absolute_difference_as_percent_of_the_mean_size": 387.5, "mean_absolute_difference_in_changes_between_members_as_percent_of_their_mean_size": 33.3}}}, {"quantity": "the adsorption energy, in eV", "methods_and_checks": ["A model of a step in thermal atomic layer etching. Materials and reagents are varied systematically, so this pair needn't be a known or workable etch. A star marks what is bound to the surface. Each gas is the one written molecule, though some would condense or form dimers, as those of Al and Ga do strongly. Plane-wave PAW DFT on slabs in the DFT code, with no zero-point terms. A learned potential proposed the structures, r²SCAN+rVV10 converged them, and any other method is a single point on those. This sort missed our check against the temperatures at which chlorosilanes begin to exchange Cl for F on fluoride powders, which tests only an order. Over 14 cases, the path's highest point over the free reagent in r²SCAN+rVV10 put 16 of 22 like pairs (73%) in the measured order, where the mark was 75% and chance gives 50%. No other reagent or sort of surface was tested. Si(CH₃)₄, which doesn't react, lay above SiCl₄ on 5 of the 5 fluorides that have both values, where the mark was 5 of 6. No single step's measured barrier was found. RPBE has no dispersion term, so can put a state that dispersion binds, as it does a large adsorbed molecule, far too high. The methods' agreement is therefore also counted without it. A search with twice the effort and another seed led DFT to a highest saddle or a product over 0.1 eV lower in 8 of 28 repeated cases (by up to 1.19 eV), and to another sort of outcome in 3. On bare oxides alone, it found a lower one in 4 of 7. "], "members": [{"member": "Br", "note": "F* + BBr₃ → Br* + BFBr₂.", "r²SCAN+rVV10": -0.56, "HSE06-D3(BJ)": -0.63, "rev-vdW-DF2": -0.4, "RPBE": 0.43, "ωB97M-V": -0.58}, {"member": "CH₃", "note": "F* + B(CH₃)₃ → CH₃* + BF(CH₃)₂.", "r²SCAN+rVV10": -0.35, "HSE06-D3(BJ)": -0.35, "rev-vdW-DF2": -0.26, "RPBE": 0.27, "ωB97M-V": -0.36}, {"member": "Cl", "note": "F* + BCl₃ → Cl* + BFCl₂.", "r²SCAN+rVV10": -0.53, "HSE06-D3(BJ)": -0.53, "rev-vdW-DF2": -0.39, "RPBE": 0.39, "ωB97M-V": -0.54}], "agreement": {"margin": 0.03, "all methods but RPBE": {"on_each_member's_sign": {"agree": 3, "disagree": 0}, "on_each_pair's_order": {"agree": 2, "disagree": 0, "too_close_to_tell": 1}}, "all methods": {"on_each_member's_sign": {"agree": 0, "disagree": 3}, "on_each_pair's_order": {"agree": 0, "disagree": 3}}, "HSE06-D3(BJ) against r²SCAN+rVV10": {"on_each_member's_sign": {"agree": 3, "disagree": 0}, "on_each_pair's_order": {"agree": 2, "disagree": 0, "too_close_to_tell": 1}, "mean_difference": -0.0233, "mean_absolute_difference_as_percent_of_the_mean_size": 4.9, "mean_absolute_difference_in_changes_between_members_as_percent_of_their_mean_size": 33.3}, "rev-vdW-DF2 against r²SCAN+rVV10": {"on_each_member's_sign": {"agree": 3, "disagree": 0}, "on_each_pair's_order": {"agree": 2, "disagree": 0, "too_close_to_tell": 1}, "mean_difference": 0.13, "mean_absolute_difference_as_percent_of_the_mean_size": 27.1, "mean_absolute_difference_in_changes_between_members_as_percent_of_their_mean_size": 33.3}, "ωB97M-V against r²SCAN+rVV10": {"on_each_member's_sign": {"agree": 3, "disagree": 0}, "on_each_pair's_order": {"agree": 2, "disagree": 0, "too_close_to_tell": 1}, "mean_difference": -0.0133, "mean_absolute_difference_as_percent_of_the_mean_size": 2.8, "mean_absolute_difference_in_changes_between_members_as_percent_of_their_mean_size": 4.8}, "RPBE against r²SCAN+rVV10": {"on_each_member's_sign": {"agree": 0, "disagree": 3}, "on_each_pair's_order": {"agree": 0, "disagree": 2, "too_close_to_tell": 1}, "mean_difference": 0.843, "mean_absolute_difference_as_percent_of_the_mean_size": 175.7, "mean_absolute_difference_in_changes_between_members_as_percent_of_their_mean_size": 176.2}}}, {"quantity": "the reaction energy, in eV", "methods_and_checks": ["A model of a step in thermal atomic layer etching. Materials and reagents are varied systematically, so this pair needn't be a known or workable etch. A star marks what is bound to the surface. Each gas is the one written molecule, though some would condense or form dimers, as those of Al and Ga do strongly. Plane-wave PAW DFT on slabs in the DFT code, with no zero-point terms. A learned potential proposed the structures, r²SCAN+rVV10 converged them, and any other method is a single point on those. This sort missed our check against the temperatures at which chlorosilanes begin to exchange Cl for F on fluoride powders, which tests only an order. Over 14 cases, the path's highest point over the free reagent in r²SCAN+rVV10 put 16 of 22 like pairs (73%) in the measured order, where the mark was 75% and chance gives 50%. No other reagent or sort of surface was tested. Si(CH₃)₄, which doesn't react, lay above SiCl₄ on 5 of the 5 fluorides that have both values, where the mark was 5 of 6. No single step's measured barrier was found. RPBE has no dispersion term, so can put a state that dispersion binds, as it does a large adsorbed molecule, far too high. The methods' agreement is therefore also counted without it. A search with twice the effort and another seed led DFT to a highest saddle or a product over 0.1 eV lower in 8 of 28 repeated cases (by up to 1.19 eV), and to another sort of outcome in 3. On bare oxides alone, it found a lower one in 4 of 7. "], "members": [{"member": "Br", "note": "F* + BBr₃ → Br* + BFBr₂.", "r²SCAN+rVV10": -0.43, "rev-vdW-DF2": -0.34, "RPBE": -0.25, "ωB97M-V": -0.4}, {"member": "CH₃", "note": "F* + B(CH₃)₃ → CH₃* + BF(CH₃)₂.", "r²SCAN+rVV10": 0.86, "HSE06-D3(BJ)": 0.83, "rev-vdW-DF2": 0.89, "RPBE": 0.96, "ωB97M-V": 0.84}, {"member": "Cl", "note": "F* + BCl₃ → Cl* + BFCl₂.", "r²SCAN+rVV10": -0.33, "HSE06-D3(BJ)": -0.35, "rev-vdW-DF2": -0.26, "RPBE": -0.19, "ωB97M-V": -0.32}]}]}